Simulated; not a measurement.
{"material": "amorphous Ge₄₆As₁₇Te₂₄Se₁₃", "nominal_atomic_percent": {"As": 17.0, "Ge": 46.0, "Se": 13.0, "Te": 24.0}, "how_its_cells_were_made": "A learned potential (a NEP) cooled 6 melts of about 100 atoms (starting temperature 1200 K) at 0.7 K/ps, under 0.3 GPa, and another, PET-MAD, annealed them. VASP, in r²SCAN+rVV10 without spin, then relaxed each glass's atoms and volume at 0 K. The melts were cooled under a load, which was chosen to bring six trial glasses near their measured densities. So fast a quench leaves more disorder than a real glass has, and the composition may really crystallise or unmix.", "cell": "Number 4 of 6. One cell's values scatter about the glass's.", "atoms_in_the_cell": {"As": 18, "Ge": 47, "Se": 13, "Te": 24}, "structure": {"method": "A learned potential's quench, last relaxed in r²SCAN+rVV10 by our DFT code.", "cubic_cell_side_angstrom": 14.238, "positions_angstrom": {"As": [[3.67, 10.2, 7.8], [9.69, 8.0, 5.73], [5.88, 12.42, 10.52], [0.6, 10.69, 13.12], [6.21, 12.99, 6.43], [12.77, 10.14, 10.35], [6.26, 7.85, 8.93], [13.86, 5.33, 2.16], [5.28, 2.14, 4.17], [6.06, 7.23, 6.51], [10.12, 4.85, 0.69], [12.35, 1.57, 1.56], [0.01, 1.29, 12.43], [13.8, 9.08, 2.43], [7.53, 9.72, 7.91], [9.31, 4.11, 6.21], [11.16, 4.38, 4.6], [3.09, 3.0, 3.55]], "Ge": [[6.51, 3.05, 2.25], [5.76, 11.44, 8.29], [8.74, 1.95, 1.87], [9.8, 6.2, 7.43], [0.03, 1.03, 3.2], [2.53, 11.82, 6.31], [2.97, 11.3, 13.47], [1.06, 6.16, 0.3], [12.41, 13.94, 13.11], [11.2, 10.71, 8.6], [3.19, 3.01, 1.02], [0.77, 5.12, 12.32], [7.84, 4.72, 11.2], [13.57, 7.7, 6.65], [10.54, 14.17, 4.32], [9.63, 3.95, 12.75], [13.81, 12.43, 0.26], [11.7, 6.83, 4.76], [3.09, 7.05, 9.44], [9.16, 8.65, 13.5], [3.94, 5.25, 4.01], [13.25, 3.5, 12.75], [3.16, 8.88, 4.11], [13.17, 12.61, 10.95], [10.88, 7.18, 0.34], [12.61, 11.24, 2.06], [0.45, 12.68, 7.49], [4.82, 9.26, 5.86], [0.91, 1.38, 9.48], [9.01, 10.41, 9.68], [10.79, 2.21, 3.26], [0.25, 8.54, 0.13], [3.95, 13.75, 5.71], [12.96, 3.51, 7.9], [8.28, 6.46, 9.41], [12.01, 12.82, 7.67], [1.82, 1.09, 14.09], [6.93, 8.8, 0.54], [6.35, 10.23, 11.66], [12.22, 7.24, 2.41], [2.97, 1.71, 6.58], [4.42, 5.39, 6.42], [4.24, 11.44, 1.36], [4.07, 5.16, 10.81], [5.03, 3.33, 9.38], [10.17, 11.25, 1.62], [12.42, 3.9, 0.77]], "Se": [[11.45, 3.72, 11.23], [12.69, 7.44, 13.04], [5.99, 3.79, 7.25], [0.59, 0.88, 6.84], [3.3, 5.42, 0.74], [1.15, 13.04, 9.83], [1.26, 13.67, 1.58], [1.48, 10.56, 4.55], [13.23, 3.6, 5.45], [2.04, 6.79, 4.19], [2.53, 3.6, 11.8], [11.55, 9.41, 6.49], [11.86, 14.17, 9.61]], "Te": [[8.99, 1.52, 13.56], [5.97, 5.89, 12.53], [8.77, 9.22, 2.47], [6.55, 11.42, 14.15], [12.22, 6.14, 8.48], [7.2, 2.34, 10.38], [3.94, 8.81, 1.66], [0.32, 9.72, 8.51], [10.53, 10.94, 13.33], [8.41, 12.9, 10.37], [9.65, 13.25, 6.53], [3.81, 9.51, 11.77], [0.75, 7.11, 10.69], [3.72, 1.06, 9.11], [6.41, 11.04, 4.71], [12.94, 12.97, 4.12], [10.45, 2.57, 7.9], [2.22, 5.12, 7.75], [8.67, 13.45, 2.57], [4.58, 14.06, 3.16], [3.41, 13.82, 12.62], [9.85, 8.09, 10.86], [6.38, 5.6, 2.9], [5.48, 2.23, 0.06]]}}, "density": {"method": "The volume that VASP's r²SCAN+rVV10 gave after the learned potential's quench.", "known_error": "It was about 4% under the measured density in 32 chalcogenide glasses and films.", "g_per_cm3": 5.09}, "thermal_conductivity": {"method": "Calculated by the harmonic theory of Allen and Feldman, in r²SCAN+rVV10 without spin, by our plane-wave PAW DFT code. That relaxed the cell's atoms again at its volume, to 0.003 eV/Å, and found its force constants by perturbation theory, at 300 eV and Γ. They were interpolated to 4×4×4 wavevectors. The long-ranged forces of the Born charges are left out in this cell, where the filled and empty levels at that k-point, which may be a defect's, lie within 0.5 eV, and the levels there are smeared by 0.05 eV. A mode's diffusivity sums its couplings to the others by the heat flux, and we gave that sum's delta function a Gaussian's standard deviation of 0.42 meV, which is four spacings of the lower half of the modes. The modes have Bose–Einstein statistics, and the structure is frozen at every temperature. Anharmonicity, the long free paths of sound waves, any electrons' heat and a film's interfaces are left out.", "known_error": "It usually reads low, and it failed its check on changes. For about 35 chalcogenide glasses and films at room temperature, it gave a median of about 0.75 of the measured value, and 0.6 to 1.15 for eight in ten. Most bulk selenides read about 0.7, as did Ge₂Sb₂Te₅, the best-measured film, while one laboratory's films and two Te-rich glasses mostly read high. It followed the changes among bulk Ge–Ga–Se glasses, but among like tellurides it did worse than assuming none. Other temperatures are unchecked, and many such glasses soften or crystallise below 600 K.", "at_300_k_w_per_m_k": 0.16, "along_x_y_and_z_at_300_k_w_per_m_k": [0.15, 0.169, 0.163], "by_temperature_w_per_m_k": {"100 K": 0.144, "150 K": 0.154, "200 K": 0.157, "250 K": 0.159, "300 K": 0.16, "400 K": 0.162, "500 K": 0.162, "600 K": 0.162}}, "run_times": ["r²SCAN+rVV10 relaxation, perturbation theory and Allen–Feldman sums in our DFT code (102 atoms): 1,002 s on 16 vCPUs (AMD EPYC)."]}